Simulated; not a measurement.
{"formula": "YSc5", "space_group": "P-62m", "property": "relaxed structure and formation energy", "method": {"name": "r²SCAN", "program": "dft", "known_error": "On alloys and other crystals with few anions or none in our tests, it missed measured formation enthalpies by 0.05 eV per atom and volumes by 1.5% on average. Its competing phases and elements may have used any of our builds. Put on one zero, their energies agreed within 0.13 meV per atom in nine of ten, but about one magnetic run in fifty ended in another state."}, "notes": ["A learned potential took the relaxation's first steps, and DFT finished it. No distortion of lower symmetry was looked for, except any that an order of spins or orbitals brings, so the crystal may be unstable against one.", "The hull is built from a list of measured and predicted phases of these elements, in the same method. Most of those were relaxed by a learned potential and then loosely by DFT, which in a few left the potential's cell as it was.", "In our tests the cohesive energies of 22 transition metals missed by 0.4 eV per atom on average, and a compound carries its elements' errors in proportion.", "The states at the Fermi level are averaged over about 0.1 eV.", "A label such as Sc1 counts that element's sites, in the structure's order.", "The formation energy is relative to hcp Y (ferromagnetic in r²SCAN, unlike the real metal; the moments lower that metal by about 40 meV per Y atom) and hcp Sc (ferromagnetic in r²SCAN, unlike the real metal; the moments lower that metal by about 40 meV per Sc atom).", "r²SCAN can give a metal moments that are too large, or that the real one lacks, and can choose the wrong order."], "values": {"formation_energy_eV_per_atom": 0.022, "energy_above_hull_meV_per_atom": 22, "cohesive_energy_eV_per_atom": 4.02, "band_gap_eV": 0.0, "states_at_fermi_level_per_eV_per_atom": 0.81, "unenhanced_sommerfeld_coefficient_mJ_per_K2_per_mol_of_atoms": 1.91, "density_g_per_cm3": 3.3, "volume_Å3_per_atom": 26.34, "magnetic_order": "ferromagnetic", "kind_of_order_is_decided_in_this_method": true, "net_moment_μB_per_formula_unit": 4.08, "dimensions_of_bonding": 3, "is_polar": false, "nearest_neighbours_Å": {"Sc–Sc": 3.29, "Y–Sc": 3.35}, "neighbours": {"Y": "12 Sc (6 at 3.35 and 6 at 3.37 Å) [anticuboctahedron]", "Sc1": "9 Sc (6 at 3.31 and 3 at 3.35 Å) and 3 Y at 3.35 Å [anticuboctahedron]", "Sc2": "10 Sc (4 at 3.29, 4 at 3.31 and 2 at 3.49 Å) and 2 Y at 3.37 Å [anticuboctahedron]"}, "lowest_mixture_of_other_formulas": [{"formula": "Sc", "share_of_atoms": 0.833}, {"formula": "Y", "share_of_atoms": 0.167}], "energy_above_that_mixture_meV_per_atom": 22}, "structure": {"cell": {"a": 5.807, "c": 5.413}, "sites": [["Y", "1a", 0, 0, 0], ["Sc", "2c", "1/3", "2/3", 0], ["Sc", "3g", 0.3465, 0, 0.5]], "relaxed_in": "r²SCAN", "before_relaxation": {"source": "a calculated one from the Alexandria database", "space_group": "P-62m", "cell": {"a": 5.84, "c": 5.249}, "sites": [["Y", "1a", 0, 0, 0], ["Sc", "2c", "1/3", "2/3", 0], ["Sc", "3g", 0.3431, 0, 0.5]]}}, "notes_on_the_results": {"notes": ["Another structure of this formula, one from Alexandria in space group Cm, lies 7 meV per atom above the crystal."]}, "run_times": {"relaxation_and_ground_state": ["The learned potential PET-MAD, first guess at the structure, which DFT may not use (6 atoms): 21 s on 4 vCPUs (AMD EPYC).", "r²SCAN single point, 10 runs (6 atoms): from 7 s (392 k-points, light settings) to 66 s (810 k-points, spin-polarised) on 4 vCPUs, summing to 4.5 min.", "r²SCAN single point, 5 runs (spin-polarised): from 19 s (12 atoms, 196 k-points, light settings) to 64 s (12 atoms, 405 k-points) on 16 vCPUs (Intel Xeon), summing to 2.9 min.", "r²SCAN relaxation, 2 runs (spin-polarised, 5 steps): 9 s (6 atoms, 7×7×7 k-mesh) and 67 s (12 atoms, 196 k-points) on 16 vCPUs.", "r²SCAN single point, 2 runs (6 atoms, 392 k-points, spin-polarised, light settings): 70 s to 5.0 min each on 4 vCPUs (AMD EPYC).", "r²SCAN single point with band energies (6 atoms, 810 k-points, bands at 133 k-points, spin-polarised): 13 s on 16 vCPUs (AMD EPYC).", "Together these used 1.9 vCPU-hours."]}}